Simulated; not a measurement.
{"formula": "K4In3RuO8", "space_group": "R-3m", "property": "refractive index and optical absorption", "method": {"name": "r²SCAN by independent particles, moved to HSE06's gap, without excitons, local fields, phonons or spin–orbit coupling", "program": "dft", "known_error": "We have no test on magnets, and in our tests on 54 other crystals with direct gaps over 1.2 eV, it missed the refractive index measured below the gap by 3% on average."}, "notes": ["Spin–orbit coupling, which is left out, may change the gap and this spectrum.", "The onsets share the error of HSE06's gap. In our one test on a magnet of a 4d or 5d metal HSE06's gap was about 2 eV wider than the measured one, and in 44 magnetic insulators of 3d metals it missed by 0.7 eV on average.", "The remaining notes are on the crystal's structure and ground state.", "r²SCAN can choose the wrong magnetic order, or give one to a crystal that really has none."], "caution": "Some of these results are doubtful; see the notes after them.", "values": {"refractive_index_at_long_wavelengths": 1.95, "electronic_permittivity": 3.8, "refractive_index_at_589_nm": 2.02, "refractive_index_at_589_nm_by_polarisation": {"across c": 2.08, "along c": 1.89}, "birefringence_at_long_wavelengths": 0.139, "birefringence_at_589_nm": 0.205, "abbe_number": null, "onset_of_direct_absorption_at_1_per_μm_eV": 2.26, "onset_above_band_gap_eV": 0.14, "onset_of_direct_absorption_at_10_per_μm_eV": 4.59, "direct_absorption_at_589_nm_per_μm": 0, "efficiency_of_an_ideal_solar_cell_0.5_μm_thick_by_direct_absorption_percent": 7.4}, "structure": {"cell": {"a": 6.572, "c": 18.061}, "sites": [["K", "3a", 0, 0, 0], ["K", "9e", 0.5, 0, 0], ["In", "9d", 0.5, 0, 0.5], ["Ru", "3b", 0, 0, 0.5], ["O", "6c", 0, 0, 0.2294], ["O", "18h", 0.161, 0.839, 0.5601]], "relaxed_in": "r²SCAN", "starting_structure": "a calculated one from the Alexandria database"}, "ground_state": {"method": "r²SCAN", "program": "dft", "energy_above_hull_meV_per_atom": 48, "magnetic_order": "antiferromagnetic"}, "notes_on_the_results": {"notes": ["Every transition is moved up by 1.42 eV, which makes the least direct gap 2.19 eV, as in HSE06. The band gap in HSE06 is 2.12 eV, and without phonons nothing is absorbed between the two. The calculated cell, of 32 atoms, is nearly 8 copies of a smaller one, whose bands it folds together, so the least direct gap here may be an indirect gap of that smaller cell.", "The transition across r²SCAN's least direct gap is forbidden or nearly so: its Kane energy 2|p|²/m is under 0.01 eV. The first transition at that point whose mean Kane energy is 1 eV or more lies 2.72 eV higher.", "Some polarisation reaches 1 per μm at 2.23 eV, but from 2.78 to 3.32 eV none does, and only at 4.55 eV do they all. By axis, it is first reached at 2.25 eV across c and 4.54 eV along c. In between, the strongest absorption falls back to 0.00 per μm, at 2.50 eV.", "Up to 9 eV, the mean ε₂, smoothed by 0.1 eV, has peaks of 0.31 at 3.4 eV, 1.5 at 4.8 eV and 4.7 at 7.1 eV.", "The mean index rises by 0.0348 from 656 to 486 nm, for an Abbe number of 29.2, which doesn't count, since the crystal absorbs at or near those wavelengths.", "Sunlight (AM1.5G) offers 12.1 mA/cm² above the band gap of 2.12 eV, of which a film 500 nm thick on a mirror, with no reflection at its front, absorbs 4.5 by direct transitions. With only the radiative loss of a perfect absorber with that gap, a film's efficiency would be 7.4%. That is as uncertain as the absorption near the edge.", "The shift exceeds the gap that it corrects, so the strength of the absorption near the edge is uncertain. Where that absorption is strong, the index is uncertain too, even at long wavelengths. In a magnet one shift for all transitions is crude, and those within an ion's own shell, which colour many such crystals, are missing. Its magnetic order, with its orbitals, has less symmetry than the given structure, and so adds to any difference between polarisations. Domains, or warmth, would average that part out.", "The order of its spins splits polarisations that the given structure makes alike, so the spread of the onsets is unsure, and the birefringence may owe something to that order.", "A weaker band lies below the main absorption, and the onset at 1 per μm may be either's.", "The remaining notes are on the crystal's structure and ground state.", "A distortion to a lower symmetry strains the crystal by up to 0.7% and shifts atoms by up to 0.04 Å, which is averaged out in the structure that is given.", "Without a U, the gap in r²SCAN of a compound with moments on an open d shell can be several times too narrow.", "The ground state leaves out spin–orbit coupling, which is strong on Ru, and can change or remove the moments, and with them the order and any gap."]}, "run_times": {"this_property": ["HSE06 single point with band energies (32 atoms, 18 k-points, bands at 7 k-points, spin-polarised): 3.0 min on 16 vCPUs (Intel Xeon).", "r²SCAN single point with independent-particle optics (32 atoms, 90 k-points, 45-point k-mesh for the optics, 245 bands, k·p interpolation between the k-points, spin-polarised): 1.9 min on 16 vCPUs (Intel Xeon).", "r²SCAN single point with independent-particle optics (32 atoms, 90 k-points, 1 k-point for the optics, 51 empty bands, spin-polarised): 2.7 min on 16 vCPUs (Intel Xeon).", "Together these used 2.0 vCPU-hours."]}}